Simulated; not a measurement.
{"formula": "W2Ga5", "space_group": "P4/mbm", "property": "electric field gradients and quadrupole couplings", "method": {"name": "r²SCAN", "program": "dft", "known_error": "In our tests on 74 crystals, 83 quadrupole couplings of various elements lay typically 10% from the measured ones, and within 25% four times in five, though small ones can be far off."}, "notes": ["The gradients are for atoms at rest. Vzz is the tensor's principal value of largest size. A coupling is the size of eQVzz/h, for the isotope's tabulated quadrupole moment Q (Stone, IAEA, INDC(NDS)-0833, 2021). A site's number counts its element's sites in the structure's order.", "Spin–orbit coupling is left out, which can move the gradients at and beside W. In our tests it moved some heavy elements' by next to nothing, and Bi's in Bi₂Se₃ by over half.", "We haven't compared a gradient at W with measurement, so the known error doesn't cover it."], "caution": "Some of these results are doubtful; see the notes after them.", "structure": {"cell": {"a": 9.075, "c": 2.706}, "sites": [["W", "4g", 0.1794, 0.6794, 0], ["Ga", "2c", 0, 0.5, 0.5], ["Ga", "8j", 0.0583, 0.1993, 0.5]], "relaxed_in": "r²SCAN", "starting_structure": "a calculated one from the Materials Project"}, "values": {"sites": {"W": {"Vzz_1e21_V_per_m2": -23.6, "asymmetry": 0.35}, "Ga1": {"Vzz_1e21_V_per_m2": -12.9, "asymmetry": 0.96, "Vzz_axis": "at right angles to c", "isotope": "69Ga", "quadrupole_coupling_size_MHz": 53.3, "highest_NQR_line_MHz": 30.5}, "Ga2": {"Vzz_1e21_V_per_m2": -8.08, "asymmetry": 0.77, "Vzz_axis": "at right angles to c", "isotope": "69Ga", "quadrupole_coupling_size_MHz": 33.4, "highest_NQR_line_MHz": 18.3}}}, "ground_state": {"method": "r²SCAN", "program": "dft", "energy_above_hull_meV_per_atom": 125, "magnetic_order": "none"}, "notes_on_the_results": {"notes": ["By Löwdin's projections, Ga1's p orbital along the axis of Vzz holds 0.86 electrons, and the two across it 0.62 each on average; Ga2's p orbital along the axis of Vzz holds 0.83 electrons, and the two across it 0.67 each on average. These counts move charge from anions to cations, so they compare only between sites with like neighbours, and to about 0.03 electron. In our tests such counts followed large changes of a gradient, but not always those of about 10%.", "At W, a coarser mesh of k-points may change the gradient by up to a quarter, or by 0.04 × 10²¹ V/m² where it is small.", "Where the asymmetry is near 1, Vzz's sign and axis say little."]}, "run_times": {"this_property": ["r²SCAN single point with electric field gradients (14 atoms, 800 k-points): 14 s on 16 vCPUs (AMD EPYC).", "r²SCAN single point with electric field gradients (14 atoms, 384 k-points): 28 s on 4 vCPUs (AMD EPYC).", "r²SCAN single point (14 atoms, 384 k-points): 44 s on 4 vCPUs (AMD EPYC).", "Together these used 8.5 vCPU-minutes."]}}